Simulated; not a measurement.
{"formula": "RbUSe2F", "space_group": "P2_1/m", "property": "magnetic ordering temperature, exchange couplings and magnons", "method": {"name": "r²SCAN+rVV10 fit to collinear orders' energies, with a classical Monte Carlo", "program": "The DFT code and UppASD 6.0.2", "known_error": "Our tests had too few crystals with such spins to give its error."}, "notes": ["These values belong to the calculated collinear order, which may well not be the real one, and another order would have others.", "The couplings are from the energies of collinear orders, with the relaxed crystal held. 15 runs were made, in cells of up to 20 atoms. The k-meshes have 36 to 72 points.", "The Curie–Weiss temperature is much rougher than an ordering temperature, and can have the wrong sign where couplings compete.", "With the same couplings, quantum spins S would have mean-field and Curie–Weiss temperatures (S + 1)/S times as large as these classical ones.", "The remaining notes are on the crystal's structure and ground state.", "A partly filled 5f shell has several states in r²SCAN, and a calculation can end in one that is up to 0.1 eV per atom above the lowest, with another gap and another ranking of the magnetic orders.", "The ground state's moments on uranium are the spins alone, without the orbital moments that spin–orbit coupling brings. The real moments on uranium, and their order, may be quite different, or they may vanish.", "r²SCAN puts the filled 5f levels of uranium too high and the empty ones too low, so the real gap may be much wider than r²SCAN's.", "With spin–orbit coupling a gap in r²SCAN+rVV10 is usually too narrow, so it needn't be nearer the real one than the gap without.", "r²SCAN+rVV10 can choose the wrong magnetic order, or give one to a crystal that really has none."], "caution": "Some of these results are doubtful; see the notes after them.", "values": {"neel_temperature_K": null}, "structure": {"cell": {"a": 7.76, "b": 4.251, "c": 9.263, "beta": 106.3}, "sites": [["Rb", "2e", 0.2029, 0.25, 0.3136], ["U", "2e", 0.3142, 0.25, 0.8244], ["Se", "2e", 0.675, 0.25, 0.3702], ["Se", "2e", 0.6959, 0.25, 0.9632], ["F", "2e", 0.0316, 0.25, 0.7573]], "relaxed_in": "r²SCAN+rVV10", "starting_structure": "a calculated one from the Alexandria database"}, "ground_state": {"method": "r²SCAN+rVV10", "program": "dft", "energy_above_hull_meV_per_atom": 0, "magnetic_order": "antiferromagnetic"}, "notes_on_the_results": {"notes": ["The fit is too poor for any of the figures below to be given as a value. Such a misfit comes from couplings of more than two spins, from orbitals that are filled differently in different orders, or from longer couplings than could be fitted.", "They are fitted to E = −Σ J e·e over pairs of unit vectors, so a positive J favours parallel spins. There are 6 couplings, out to 7.8 Å, which take in those of longer bonds. Of the couplings, 5 are too small to tell from none, and taken as none. The fit has no separate term for one bond within that reach, at 7.37 Å, so its coupling is either missing or taken in by others. The model lacks a coupling between spins two steps apart along a row of neighbours, at 8.5 Å, which no order in a merely doubled cell can show. The fit misses the energies by 4.3 meV per spin, where those energies span 12 meV per spin. The spins are U 2.0 μB, by the orders' net moments. Spin–orbit coupling is left out, and the functional describes the f moments of U badly, so what follows may be far from the truth.", "The chief couplings in meV, each with the first atom's number of such neighbours and how their spins lie: U–U +1.95 (2 at 6.93 Å, opposed).", "All of one atom's couplings add up to: U −3.90 meV. In such a sum each counts as positive where it favours this order. In the model, parallel spins lie 3.9 meV per spin below this order, with the structure held.", "Cooled in UppASD, the model ends in a spiral or canted state, 3.9 meV per spin below this order. In that state the U–U pairs at 6.93 Å that are opposed in this order have a mean cosine of +1.00. The gain is under twice what the fit misses its own energies by, so it doesn't show which state is really lower.", "In a classical Monte Carlo (UppASD) the cooled state orders at 0.37 K, against 15 K in mean field. That state isn't the collinear order that was calculated. Its couplings of over a twentieth of the strongest join the spins only into chains. The Monte Carlo's figure then rests on what little holds the order together, and on the shape of the sample that was simulated, so it isn't given as a value. Whether and where the real crystal orders would also depend on quantum fluctuations and on the anisotropy, which is left out. The Curie–Weiss temperature is +15 K for these classical spins."]}, "run_times": {"this_property": ["r²SCAN+rVV10 single point, 15 runs (spin-polarised): from 13 s (10 atoms, 72 k-points) to 64 s (20 atoms, 48 k-points) on 16 vCPUs (Intel Xeon), summing to 7.1 min.", "UppASD, classical Heisenberg Monte Carlo temperature scan with the model's ground state (2 spins and 2 couplings per cell, supercells of some thousands of spins): 59 s on 16 vCPUs (AMD EPYC).", "Together these used 2.2 vCPU-hours."]}}